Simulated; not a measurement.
{"formula": "LaSc3Pt2", "space_group": "Pmc2_1", "property": "optical response and colour of a metal", "method": {"name": "r²SCAN", "program": "dft", "known_error": "In our tests on 21 metals, its reflectance near 633 nm missed the measured one by 4 percentage points in the median, but by 19 to 28 in copper, TiN and AuAl₂, and in an earlier test by 38 in VN."}, "notes": ["The spectrum is that of independent particles, without local fields or spin–orbit coupling. The free electrons' damping isn't calculated, but taken as 0.1 eV. The transitions between bands are smeared by 0.1 eV, and their lifetimes, which would smooth peaks and dips, are left out.", "A reflectance is a flat surface's at normal incidence, and the colour is that of its mirror reflection in daylight. They and ε are means over polarisations. The film is free-standing and has that mean ε, and the sunlight is AM1.5G. The sphere is far smaller than the wavelength, and a value for a range is a mean over photon energy.", "r²SCAN misplaces the f levels of La, so the transitions from or to them are unreliable.", "The lowest plasmon is taken as the first energy at which ε₁ rises through zero with an ε₂ under 2, or under 5 if that zero is sharp. The strongest peak of energy loss can lie far higher. Over 8 eV ε₁ often grazes zero, so the plasmon can be many eV wide, and another zero could have counted. Its energy hasn't been tested against measurement."], "values": {"unscreened_plasma_energy_of_free_electrons_eV": 1.78, "least_unscreened_plasma_energy_over_polarisations_eV": 1.5, "polarisation_of_plasmon_and_onset": "along a", "lowest_plasmon_eV": 12.31, "interband_onset_eV": null, "reflectance_percent": {"450 nm": 42, "550 nm": 50, "633 nm": 56, "650 nm": 56}, "permittivity_at_633_nm": {"ε1": -3.5, "ε2": 17}, "interband_ε2": {"0.5 eV": 95, "0.75 eV": 47, "1 eV": 26, "1.25 eV": 23, "1.5 eV": 25, "2 eV": 17, "3 eV": 8.3, "5 eV": 11}, "plasmonic_quality_−ε1/ε2_at_633_nm": 0.2, "colour_CIELAB": {"L*": 77, "a*": 0, "b*": 10, "C*": 10}, "sunlight_absorbed_by_an_opaque_piece_percent": 45, "daylight_through_a_10_nm_film_percent": 31, "width_of_hyperbolic_range_eV": 0.0, "absorption_of_a_small_sphere_in_water_um2_per_um3": {"400 to 700 nm": 21, "700 to 1350 nm": 5.8}, "mean_interband_ε2_from_800_to_2500_nm": 37}, "structure": {"cell": {"a": 4.559, "b": 8.616, "c": 6.847}, "sites": [["La", "2a", 0, 0.0723, 0], ["Sc", "2a", 0, 0.3439, 0.3645], ["Sc", "2b", 0.5, 0.1986, 0.6489], ["Sc", "2b", 0.5, 0.4297, 0.0245], ["Pt", "2a", 0, 0.3542, 0.7565], ["Pt", "2b", 0.5, 0.1715, 0.2661]], "relaxed_in": "r²SCAN", "starting_structure": "a calculated one from the Alexandria database"}, "ground_state": {"method": "r²SCAN", "program": "dft", "energy_above_hull_meV_per_atom": 24, "magnetic_order": "none"}, "notes_on_the_results": {"notes": ["The free electrons' plasma energy is 1.78 eV (2.2 along a, 1.5 along b and 1.6 along c). The plasmon is given for light polarised along a, where the crystal conducts best. That polarisation's ε₁ first rises through zero at 0.24 eV, but with an ε₂ of 168 that is too damped to count as a plasmon. The lowest zero that is sharp, or has little loss, is the plasmon at 12.31 eV.", "Up to 8 eV, the mean ε₂ of the transitions between bands has a local peak of 12 at 4.8 eV. For light polarised along a, the ε₂ of the transitions between bands is already over 1 at 0.3 eV, the lowest energy that is looked at, so no onset is given. A clear window, in which it stays under 1 just above the plasmon, is looked for only where the plasmon lies under 5 eV.", "At 633 nm, depending on the polarisation, it reflects 54% along a, 56% along b and 57% along c, a contrast of 3 points.", "Between 0.5 and 5 eV, a small sphere of it in water absorbs with its most prominent peak at 2.96 eV, where its cross-section for each volume is 30 μm² per μm³ and ε is −0.67 + 7.9i for the polarisation that absorbs most. By 5 eV that cross-section has risen further, to 47. The sphere's plasmon needs ε₁ near −3.5 and a small ε₂.", "From 2.53 eV to 3.18 eV, ε₁ is negative for one polarisation and positive for another, and that is the widest of several such stretches. But to count as hyperbolic it has to be larger in size than ε₂ in both, and no such range is 0.05 eV wide. Within that stretch it comes nearest at 2.90 eV, where ε is 1.2 + 7.0i along a, 0.66 + 11i along b and −1.4 + 8.5i along c."]}, "run_times": {"this_property": ["r²SCAN single point with independent-particle optics (12 atoms, 224 k-points, 112-point k-mesh for the optics, 231 bands, k·p interpolation between the k-points): 4.2 min on 4 vCPUs (AMD EPYC)."]}}